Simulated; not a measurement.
{"formula": "NaGeTaO5", "space_group": "C2/c", "property": "Seebeck coefficient against doping and temperature", "of": {"carriers": "electrons"}, "method": {"name": "Boltzmann equation at a constant relaxation time, on HSE06's bands with spin–orbit coupling, as our own script fitted them to its levels and r²SCAN's", "program": "The DFT code and BoltzTraP2 26.3.1", "known_error": "In our only tests with gaps over 1 eV in r²SCAN, on three oxides and TiCoSb, whose gaps reach 2.2 eV, it fell short of all 14 measured coefficients, typically by a third."}, "notes": ["BoltzTraP2 interpolated the bands from 237 k-points that symmetry leaves distinct, and misses further points near the edges by about 1 meV.", "Each mass is that of one parabolic band with as many electrons and the same conductivity or Seebeck coefficient.", "The values without an axis are for grains of all orientations side by side. In so low a symmetry the axes are the conductivity's principal ones, which are found anew at each doping and temperature.", "While one sign of carrier conducts, the coefficient depends on how the relaxation time changes with energy, and not on its length. The second set of values has scattering in proportion to the density of states, which in doped crystals missed measurements by more, nearly always falling short, and sometimes had the wrong sign.", "Doping only moves the Fermi level in the static crystal's bands, which is crude at 10²¹ per cm³. Phonon drag and polarons are left out, and whether the crystal can be so doped or so heated isn't calculated.", "The remaining notes are on the crystal's structure and ground state.", "In a wide-gap oxide of Ti, V, Nb, Ta, Mo or W, the gap in r²SCAN is typically 0 to 15% below the measured edge of absorption, by our tests."], "structure": {"cell": {"a": 6.851, "b": 8.914, "c": 7.412, "beta": 114.89}, "sites": [["Na", "4e", 0, 0.3264, 0.25], ["Ge", "4e", 0, 0.6823, 0.25], ["Ta", "4a", 0, 0, 0], ["O", "4e", 0, 0.0665, 0.25], ["O", "8f", 0.0976, 0.2058, 0.6118], ["O", "8f", 0.1957, 0.4391, 0.911]], "relaxed_in": "r²SCAN", "starting_structure": "a measured one from the Crystallography Open Database"}, "values": {"net_doping_per_cm3": [1e+18, 1e+19, 1e+20, 1e+21], "seebeck_coefficient_microvolt_per_K": {"300 K": [-458, -265, -104, -44], "600 K": [-562, -365, -185, -81], "900 K": [-633, -436, -249, -112]}, "seebeck_coefficient_with_scattering_by_density_of_states_microvolt_per_K": {"300 K": [-400, -210, -60, 5], "600 K": [-491, -295, -115, -9], "900 K": [-548, -351, -162, -30]}, "seebeck_coefficient_by_axis_microvolt_per_K": {"best conducting": {"300 K": [-463, -270, -110, -54], "600 K": [-574, -378, -199, -97], "900 K": [-654, -457, -270, -132]}, "second": {"300 K": [-452, -258, -97, -29], "600 K": [-546, -350, -167, -48], "900 K": [-605, -408, -218, -67]}, "third": {"300 K": [-454, -260, -97, -19], "600 K": [-545, -349, -164, -37], "900 K": [-600, -403, -212, -57]}}, "conductivity_over_relaxation_time_1e18_per_ohm_m_s": {"300 K": [0.037, 0.37, 3.4, 23], "600 K": [0.033, 0.33, 3.1, 22], "900 K": [0.029, 0.29, 2.7, 21]}, "conductivity_over_relaxation_time_by_axis_1e18_per_ohm_m_s": {"best conducting": {"300 K": [0.057, 0.57, 5.5, 48], "600 K": [0.054, 0.54, 5.3, 47], "900 K": [0.051, 0.51, 5.0, 45]}, "second": {"300 K": [0.031, 0.3, 2.6, 13], "600 K": [0.025, 0.25, 2.2, 12], "900 K": [0.02, 0.2, 1.8, 10]}, "third": {"300 K": [0.024, 0.24, 2.1, 9.2], "600 K": [0.02, 0.2, 1.8, 8.3], "900 K": [0.015, 0.15, 1.4, 7.3]}}, "fermi_level_above_the_conduction_band_bottom_eV": {"300 K": [-0.07, -0.01, 0.09, 0.32], "600 K": [-0.21, -0.08, 0.06, 0.31], "900 K": [-0.37, -0.19, 0.01, 0.28]}, "conductivity_mass_in_electron_masses": {"300 K": [0.76, 0.77, 0.83, 1.2], "600 K": [0.86, 0.86, 0.91, 1.3], "900 K": [0.98, 0.99, 1.0, 1.3]}, "seebeck_mass_in_electron_masses": {"300 K": [0.76, 0.77, 0.81, 1.5], "600 K": [0.85, 0.85, 0.91, 1.4], "900 K": [0.98, 0.99, 1.0, 1.4]}, "highest_power_factor_over_relaxation_time_1e10_W_per_m_K2_s": {"300 K": 4.6, "600 K": 15, "900 K": 26}, "doping_at_that_power_factor_per_cm3": {"300 K": 1e+21, "600 K": 1e+21, "900 K": 1e+21}, "seebeck_coefficient_at_that_power_factor_microvolt_per_K": {"300 K": -44, "600 K": -81, "900 K": -114}, "with_a_coefficient_of_at_least_100_microvolt_per_K": {"highest_power_factor_over_relaxation_time_1e10_W_per_m_K2_s": {"300 K": 3.7, "600 K": 13}, "doping_at_that_power_factor_per_cm3": {"300 K": 7e+19, "600 K": 5e+20}, "seebeck_coefficient_at_that_power_factor_microvolt_per_K": {"300 K": -128, "600 K": -100}}, "gap_of_these_bands_eV": 5.14}, "ground_state": {"method": "r²SCAN", "program": "dft", "energy_above_hull_meV_per_atom": 0, "magnetic_order": "none"}, "notes_on_the_results": {"notes": ["The bands are r²SCAN's, corrected by a fit to HSE06's own levels at 40 k-points. Near the edges the fit misses a point that is left out of it by about 3 meV, on average.", "The bands have a gap of 5.14 eV, against a gap of 4.03 eV in r²SCAN with spin–orbit coupling.", "Within 0.3 eV of their bottom, the conduction bands have minima at Γ (one valley).", "The highest power factor is sought among the dopings of 10¹⁷ to 10²¹ per cm³ that give the coefficient the carriers' own sign, and leave the Fermi level within 0.5 eV of the gap. At 300 and 600 K it is still rising at one of those limits. At 300 and 600 K its coefficient is under 100 μV/K in size, so the carriers' own conduction of heat would leave a poor thermoelectric."]}, "run_times": {"this_property": ["r²SCAN+SOC single point with band energies, 7 runs (16 atoms, 48 k-points): from 8 s (bands at 10 k-points) to 23 s (bands at 76 k-points) on 16 vCPUs (AMD EPYC), summing to 1.9 min.", "Gaussian-process model of a hybrid's correction to the bands, 3 runs: 2 s each on 4 vCPUs (AMD EPYC), summing to 6 s.", "HSE06+SOC single point with band energies, 2 runs (16 atoms, 3×3×3 k-mesh, light settings): 92 s (bands at 12 k-points) and 93 s (bands at 18 k-points) on 16 vCPUs (AMD EPYC).", "BoltzTraP2, band interpolation and Boltzmann transport (16 atoms, 16 bands, 237 irreducible k-points): 9 s on 4 vCPUs (AMD EPYC).", "BoltzTraP2, band interpolation and search for valleys (16 atoms, 16 bands, 237 irreducible k-points): 4 s on 4 vCPUs (AMD EPYC).", "Together these used 80 vCPU-minutes."]}}